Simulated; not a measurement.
{"fragment": "CH3CH2OH", "formula": "C2H6O", "covered_by": "(EtCp)*, 3 in the cell, or 1.9 a nm²", "abbreviations": {"EtCp": "ethylcyclopentadienyl, C7H9"}, "face": "Rh(111)", "about": "Part of a network of reactions for the thermal atomic layer deposition of Rh on itself. The slab was cut from the crystal at rev-vdW-DF2's lattice (a = 3.811 Å), and is 6.6 Å thick, with its lowest 50% of atoms held. In rev-vdW-DF2's tests of this slab with Cl, CO and an adatom, a finer k-mesh than the energies' moved an energy of adsorption by up to 0.01 eV (0.6%), a wider cell (where the site was the same) by 0.04 eV (2.1%), and more held layers by 0.06 eV (3.0%), where the percentages are of those energies' mean size. The clean slab has no moment in rev-vdW-DF2, but r²SCAN+rVV10 has a magnetic state that is 3 meV an atom lower, which isn't used.", "method": "Plane-wave PAW DFT in our DFT code. rev-vdW-DF2 made the structures and vibrations, from starts that learned potentials proposed, and r²SCAN+rVV10, optB88-vdW and RPBE are single points on those structures. optB88-vdW is close kin to rev-vdW-DF2, so their agreement shows little. RPBE has no dispersion, so it binds large fragments too weakly, to the slab and to each other. A star marks what is adsorbed. Energies are electronic, with no zero-point energy unless they say so. PET-MAD ran with D3 dispersion. The slab is Rh100, with its lowest 50 atoms held, in a cell of 1.57 nm² by 25 Å, with a dipole correction. Its k-mesh is 2×2 shifted for structures and 3×3 for energies, which are extrapolated from a Gaussian smearing of 0.2 eV. Each energy had a search for lower electronic states. rev-vdW-DF2's also tested for a magnet, and the other methods have spin only where it found one. In a bond or a structure the slab's atoms are marked (s) and the layer's (l), and z is from the slab's highest atom under the layer alone. Atoms count as bonded within 1.22 times the sum of their covalent radii plus 0.1 Å, and hollows of different stacking aren't told apart. Wavenumbers are with the slab held still, so by the reduced mass the stretch of a bond to one of its atoms is too low, by up to about half where that atom is much the lighter. The layer is held still too, so the stretch of a heavy atom's bond to one of its light atoms can be several times too low. The layer's copies are spectators, and whatever the equation names is added to them. Every structure has that same count, which stay whole on the slab but are arranged anew, and its energy is taken against the layer alone, as its own search arranged it, which needn't be the lowest way. What is added can squeeze the spectators into the rest of a small cell, which can cost more than on a wide face at this coverage. Only a metal atom that is added, bare or in a complex, may bond to spectators, and not if one of its ligands is their like. Any other bond to one counts as another species, and so as another step. Whether such a layer would form, or last at a process's temperature, isn't tested here.", "the_layer_alone_in_rev-vdW-DF2": {"copies_by_their_bonds": {"C to 1 Rh (×5)": 3}}, "known_errors": ["Against 9 binding energies of H, O and small molecules on Ru, Rh and Ir, derived from measurements, the mean absolute error was 0.33 eV (29% of the mean size) in rev-vdW-DF2, 0.49 (43%) in r²SCAN+rVV10, 0.33 (29%) in optB88-vdW and 0.29 (25%) in RPBE. In rev-vdW-DF2, all of them were too strong. RPBE's error is mostly that of NH₃ and two alkanes, which it binds too weakly or not at all. In rev-vdW-DF2, 7 differences between them of over 0.2 eV (0.61 on average) were 25% off, and 100% had the right sign. So rev-vdW-DF2 missed our pass mark (0.2 eV and 25%, with differences under 50% off and 85% right in sign). Trends between faces are barely tested. No measured case had a halogen, a precursor or a large ligand, or was on Mo or a compound.", "That check is of clean faces. Among spectators only two values were checked, water's binding among O on Ru and CO's barrier to burning among O on Rh (with 0.44 of a layer, against the measured 0.5), and the mean absolute error was 0.18 eV (20% of the mean size) in rev-vdW-DF2, 0.33 (37%) in r²SCAN+rVV10, 0.18 (21%) in optB88-vdW and 0.27 (30%) in RPBE. These are too few for a pass.", "A lower arrangement may exist. A fragment that is no step's reactant has seldom had such a start.", "Of 161 random states and tops on covered faces, a search twice as long from another seed found one lower by over 0.1 eV for 29 (18%), by 1.12 eV at most, and only a higher one for 25. It found one for 1 of the 2 that had none.", "In 14 random cases with no spin in the narrower cells, VASP's r²SCAN+rVV10 gave the saddles' heights over their two ends within 0.008 eV of this program's on average (1.0% of their mean size), and 0.04 eV at worst."], "search": "The learned potential PET-MAD relaxed 73 starts, and then 48 changes to the lowest. Another learned potential relaxed the lowest again. DFT relaxed 4 of the proposed structures.", "reaction": "CH3CH2OH(g) → CH3CH2OH*", "its_energy_eV": {"covered": {"rev-vdW-DF2": -0.56, "r²SCAN+rVV10": -0.63, "optB88-vdW": -0.67, "RPBE": 0.1, "range": "0.77 eV, 157% of their mean size (0.11 eV without RPBE)", "signs": "differ, but only by RPBE's"}, "clean": {"rev-vdW-DF2": -0.75, "r²SCAN+rVV10": -0.95, "optB88-vdW": -0.81, "RPBE": 0.05}}, "rise_from_the_clean_face_eV": {"rev-vdW-DF2": 0.2, "r²SCAN+rVV10": 0.32, "optB88-vdW": 0.14, "RPBE": 0.05, "range": "0.27 eV, 152% of their mean size (0.18 eV without RPBE)", "signs": "agree"}, "in_rev-vdW-DF2": {"bonded": "no bond to the slab", "bonded_on_the_clean_face": "O to 1 Rh", "bonds_to_the_slab_Å": "none, and the nearest contact is 2.52 Å", "own_bonds_Å": {"C1–H2": 1.1, "C1–H3": 1.1, "C1–H4": 1.1, "C1–C5": 1.51, "C5–H6": 1.11, "C5–H7": 1.11, "C5–O8": 1.43, "O8–H9": 0.99}, "bader_charge_e": -0.08, "bader_charges_e": {"C1": 0.03, "H2": 0.0, "H3": -0.0, "H4": -0.01, "C5": 0.5, "H6": -0.02, "H7": -0.01, "O8": -1.08, "H9": 0.5}, "work_function_eV": {"the_layer_alone": 3.77, "with_it": 3.95}, "wavenumbers_cm-1": "46 57 76 80 111 130 254 408 447 786 871 1014 1061 1127 1232 1261 1349 1390 1430 1438 1457 2818 2901 2946 3009 3016 3263", "to_the_nearest_spectators_Å": ["H6–H(l) 2.24", "H7–H(l) 2.24", "O8–H(l) 2.57"], "structure_Å": "C1 0.00 0.00 4.56; H2 0.28 -0.70 5.36; H3 -1.10 0.00 4.47; H4 0.32 1.01 4.85; C5 0.66 -0.40 3.25; H6 1.76 -0.35 3.35; H7 0.38 0.30 2.43; O8 0.25 -1.73 2.92; H9 0.44 -1.87 1.95; H(l) 3.01 -1.89 2.33; H(l) -1.32 1.74 2.27; H(l) -0.67 -4.05 2.30"}, "notes": ["Some of the clean face's values are from a cell of another width.", "CH3CH2OH* is bound differently on the clean face (O to 1 Rh), so the two faces' values are of unlike states."], "run_times": ["a search for a fragment's layers with the learned potential PET-MAD (196 atoms): 5,414 s on 16 vCPUs (AMD EPYC).", "anneals by molecular dynamics, and relaxations with a learned potential, and not DFT (148 atoms): 151 s on one shared H100.", "relaxations with a learned potential, and not DFT, 2 runs (148 to 157 atoms): 1 to 2 s each on one shared H100.", "rev-vdW-DF2 relaxation of a slab in our DFT code, 8 runs (148 to 157 atoms): 280 to 813 s each on 16 vCPUs (AMD EPYC, Intel Xeon).", "rev-vdW-DF2 single point on a slab in our DFT code, with a search for lower electronic states, 4 runs (148 to 157 atoms): 108 to 1,848 s each on 16 vCPUs (AMD EPYC, Intel Xeon).", "a search for a fragment's poses with the learned potential PET-MAD (109 atoms): 846 s on 16 vCPUs (AMD EPYC).", "a search for a fragment's poses among spectators with the learned potential PET-MAD (157 atoms): 1,111 s on 16 vCPUs (Intel Xeon).", "r²SCAN+rVV10 single point on a slab in our DFT code, with a search for lower electronic states, 2 runs (148 to 157 atoms): 365 to 562 s each on 16 vCPUs (AMD EPYC).", "optB88-vdW single point on a slab in our DFT code, with a search for lower electronic states, 2 runs (148 to 157 atoms): 185 to 289 s each on 16 vCPUs (AMD EPYC, Intel Xeon).", "RPBE single point on a slab in our DFT code, with a search for lower electronic states, 2 runs (148 to 157 atoms): 149 to 160 s each on 16 vCPUs (AMD EPYC, Intel Xeon).", "rev-vdW-DF2 force constants of an adsorbate by finite differences in our DFT code, 2 runs (157 atoms): 1,159 to 2,247 s each on 16 vCPUs (AMD EPYC, Intel Xeon)."]}